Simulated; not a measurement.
{"formula": "Ag3Cd2Cl8", "space_group": "C2/m", "property": "relaxed structure and formation energy", "method": {"name": "r²SCAN+rVV10", "program": "dft", "known_error": "On compounds with a large volume per atom in our tests, it missed measured formation enthalpies by 0.06 eV per atom and volumes by 1.7% on average. Its competing phases and elements may have used any of our builds. Put on one zero, their energies agreed within 0.13 meV per atom in nine of ten, but about one magnetic run in fifty ended in another state."}, "notes": ["The hull is built from a list of measured and predicted phases of these elements, in the same method. Most of those were relaxed by a learned potential and then loosely by DFT, which in a few left the potential's cell as it was.", "In our tests the cohesive energies of 22 transition metals missed by 0.4 eV per atom on average, and a compound carries its elements' errors in proportion.", "A label such as Ag1 counts that element's sites, in the structure's order.", "The formation energy is relative to fcc Ag, hcp Cd and Cl₂ molecules.", "Our list of phases has no other structure of this formula, so none was compared.", "Its gap is called direct or indirect in the zone of the magnetic cell, which is twice as large as the crystal's primitive cell and folds its bands.", "r²SCAN+rVV10 can choose the wrong magnetic order, or give one to a crystal that really has none."], "caution": "Some of these results are doubtful; see the notes after them.", "structure": {"cell": {"a": 12.581, "b": 7.576, "c": 6.553, "beta": 93.69}, "sites": [["Ag", "2a", 0, 0, 0], ["Ag", "4h", 0, 0.2383, 0.5], ["Cd", "4i", 0.2702, 0, 0.0173], ["Cl", "4i", 0.1206, 0, 0.6673], ["Cl", "4i", 0.395, 0, 0.3434], ["Cl", "8j", 0.1427, 0.2408, 0.1643]], "relaxed_in": "r²SCAN+rVV10", "before_relaxation": {"source": "a calculated one from the Alexandria database", "space_group": "C2/m", "cell": {"a": 13.187, "b": 7.558, "c": 7.091, "beta": 91.05}, "sites": [["Ag", "2a", 0, 0, 0], ["Ag", "4h", 0, 0.2423, 0.5], ["Cd", "4i", 0.2805, 0, 0.0539], ["Cl", "4i", 0.0949, 0, 0.6843], ["Cl", "4i", 0.4003, 0, 0.3472], ["Cl", "8j", 0.1474, 0.2442, 0.1521]]}}, "values": {"formation_energy_eV_per_atom": -0.968, "energy_above_hull_meV_per_atom": 47, "cohesive_energy_eV_per_atom": 2.71, "band_gap_eV": 0.22, "gap_is_direct": false, "least_direct_gap_eV": 0.26, "density_g_per_cm3": 4.43, "volume_Å3_per_atom": 23.97, "magnetic_order": "antiferromagnetic", "kind_of_order_is_decided_in_this_method": true, "net_moment_μB_per_formula_unit": 0.0, "dimensions_of_bonding": 3, "is_polar": false, "nearest_neighbours_Å": {"Ag–Cl": 2.56, "Cd–Cl": 2.57}, "neighbours": {"Ag1": "6 Cl at 2.73 Å [AgCl₆ octahedron, angles 84 to 96°]", "Ag2": "6 Cl (4 at 2.56 and 2 at 2.93 Å) [AgCl₆ octahedron, uneven bonds, angles 78 to 96°]", "Cd": "6 Cl at 2.57 to 2.87 Å [CdCl₆ octahedron, uneven bonds, angles 85 to 99°]", "Cl1": "3 Ag (2 at 2.56 and 1 at 2.73 Å) and 1 Cd at 2.87 Å", "Cl2": "2 Ag at 2.56 Å and 1 Cd at 2.57 Å", "Cl3": "2 Cd at 2.58 and 2.65 Å and 2 Ag at 2.73 and 2.93 Å"}, "shortest_distances_of_other_pairs_Å": {"Ag–Cd": 3.39, "Ag–Ag": 3.61, "Cd–Cd": 3.83}, "lowest_mixture_of_other_formulas": [{"formula": "Ag3Cl4", "space_group": "P-1", "share_of_atoms": 0.538, "formation_energy_eV_per_atom": -0.66, "structure_is_by_analogy": true}, {"formula": "CdCl2", "space_group": "R-3m", "share_of_atoms": 0.462, "formation_energy_eV_per_atom": -1.429, "structure_is_from": "the Materials Project"}], "energy_above_that_mixture_meV_per_atom": 47}, "notes_on_the_results": {"notes": ["DFT reaches this structure both by itself and after a learned potential has taken the relaxation's first steps. No distortion of lower symmetry was looked for, except any that an order of spins or orbitals brings, so the crystal may be unstable against one.", "Through its 6 Cl, Ag1 shares faces with 2 Cd, edges with 4 Ag, and corners with 4 Cd. Through its 6 Cl, Ag2 shares edges with 4 Ag, and corners with 8 Cd. Through its 6 Cl, Cd shares a face with 1 Ag, edges with 2 Cd, and corners with 10 Ag.", "In r²SCAN+rVV10, a gap as narrow as this crystal's is often half the real one, or less."]}, "run_times": {"relaxation_and_ground_state": ["The learned potential PET-MAD, first guess at the structure, which DFT may not use (13 atoms): 14 s on 4 vCPUs (AMD EPYC).", "r²SCAN+rVV10 single point, 3 runs (13 atoms): from 16 s to 26 s (both of those: 30 k-points, spin-polarised) on 4 vCPUs, summing to 62 s.", "r²SCAN+rVV10 single point, 24 runs (spin-polarised): from 6 s (26 atoms, 36 k-points, light settings) to 2.3 min (26 atoms, 192 k-points) on 16 vCPUs, summing to 12 min.", "r²SCAN+rVV10 relaxation, 3 runs (13 atoms, spin-polarised): from 12 s (30 k-points, 2 steps) to 38 s (135 k-points, 7 steps) on 16 vCPUs (Intel Xeon), summing to 76 s.", "r²SCAN+rVV10 single point with band energies, 2 runs (26 atoms, 192 k-points, spin-polarised): 3.4 min (bands at 75 k-points) and 5.1 min (bands at 148 k-points) on 16 vCPUs (Intel Xeon).", "Together these used 5.8 vCPU-hours."]}}